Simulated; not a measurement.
{"formula": "SnMoF5", "space_group": "C2/c", "property": "magnetic ground state among collinear orders", "method": {"name": "r²SCAN+U (U = 2.7 eV on Mo)", "program": "dft", "known_error": "On oxides and halides with a U in our tests, it told rightly whether a magnet has a net moment or is an antiferromagnet in 158 of 184, missed measured ordered moments by 0.3 μB on average, and gave an order to 10 of 11 that really have none. Its competing phases and elements may have used one too. Put on one zero, their energies agreed within 0.13 meV per atom in nine of ten, but about one magnetic run in fifty ended in another state."}, "notes": ["The moments are spins alone, and a site's is that within a sphere whose radius is about 0.4 of its atom's shortest bond. That holds only a third to three quarters of a 4d or 5d ion's spin.", "A label such as F3 counts that element's sites, in the structure's order.", "The values with spin–orbit coupling rest on a further run, with no atom moved and the spins started along c. All the others leave it out.", "The gap in r²SCAN+U may be too narrow, but a U on Mo or W can also open a gap in a crystal that is really a metal."], "caution": "Some of these results are doubtful; see the notes after them.", "structure": {"cell": {"a": 7.388, "b": 7.553, "c": 7.712, "beta": 98.44}, "sites": [["Sn", "4e", 0, 0.5402, 0.25], ["Mo", "4a", 0, 0, 0], ["F", "4e", 0, 0.1028, 0.25], ["F", "8f", 0.0974, 0.2369, 0.6168], ["F", "8f", 0.2702, 0.0703, 0.0103]], "relaxed_in": "r²SCAN+U (U = 2.7 eV on Mo)", "starting_structure": "a calculated one from the Alexandria database"}, "values": {"magnetic_order": "antiferromagnetic", "kind_of_order_is_decided_in_this_method": true, "net_moment_μB_per_formula_unit": 0.0, "site_moments_μB": {"Mo": [1.75, -1.75], "F3": [0.03, -0.03]}, "with_spin_orbit": {"sizes_of_spin_moments_μB": {"Mo": 1.74}}, "without_it_on_the_same_k_points": {"sizes_of_spin_moments_μB": {"Mo": 1.75}}, "list_of_orders": [{"order": "spins opposed in all of the Mo–Mo pairs at 3.86 Å and all at 5.28 Å", "energy_meV_per_magnetic_atom": -4.3}, {"order": "spins opposed in all of the Mo–Mo pairs at 3.86 Å and half at 5.28 Å", "energy_meV_per_magnetic_atom": -4.3}, {"order": "the ground state's order (spins opposed in all of the Mo–Mo pairs at 3.86 Å and none at 5.28 Å)", "energy_meV_per_magnetic_atom": -4.1}, {"order": "spins opposed in half of the Mo–Mo pairs at 3.86 Å and all at 5.28 Å", "energy_meV_per_magnetic_atom": -2.1}, {"order": "parallel spins", "energy_meV_per_magnetic_atom": 0}]}, "ground_state": {"method": "r²SCAN+U", "program": "dft", "energy_above_hull_meV_per_atom": 23}, "notes_on_the_results": {"notes": ["By their coarse meshes of k-points, the list's energies can be several meV off.", "The crystal's relaxation moved far from the starting structure.", "Spins are opposed in all of the Mo–Mo pairs at 3.86 Å and in none at 5.28 Å. The spins form alternating (001) layers, 3.8 Å apart.", "This is the lowest state found from 14 collinear starts. The list's distances and energies, per Mo, are from rougher runs with fewer k-points, on the structure relaxed from parallel spins. With the full k-points, and relaxed only where that promised a gain, this state lies 4.1 meV per Mo below parallel spins. Relaxing this order promised next to no gain, so its structure is the one to which the parallel start relaxed. The order that is lowest in the list has no final run to set against this one, so the pattern of the opposed spins is in doubt. The list leaves out further states, from −2.0 up."]}}